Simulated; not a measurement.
{"formula": "Ir2NbGa", "space_group": "I4/mmm", "property": "optical response and colour of a metal", "method": {"name": "r²SCAN", "program": "dft", "known_error": "In our tests on 21 metals, its reflectance near 633 nm missed the measured one by 4 percentage points in the median, but by 19 to 28 in copper, TiN and AuAl₂, and in an earlier test by 38 in VN."}, "notes": ["The spectrum is that of independent particles, without local fields or spin–orbit coupling. The free electrons' damping isn't calculated, but taken as 0.1 eV. The transitions between bands are smeared by 0.1 eV, and their lifetimes, which would smooth peaks and dips, are left out.", "A reflectance is a flat surface's at normal incidence, and the colour is that of its mirror reflection in daylight. They and ε are means over polarisations. The film is free-standing and has that mean ε, and the sunlight is AM1.5G. The sphere is far smaller than the wavelength, and a value for a range is a mean over photon energy. The dip is the lowest clear local minimum from 390 to 750 nm, and its place is only rough.", "The lowest plasmon is taken as the first energy at which ε₁ rises through zero with an ε₂ under 2, or under 5 if that zero is sharp. The strongest peak of energy loss can lie far higher. Over 8 eV ε₁ often grazes zero, so the plasmon can be many eV wide, and another zero could have counted. Its energy hasn't been tested against measurement."], "structure": {"cell": {"a": 4.018, "c": 7.442}, "sites": [["Ir", "4d", 0, 0.5, 0.25], ["Nb", "2a", 0, 0, 0], ["Ga", "2b", 0, 0, 0.5]], "relaxed_in": "r²SCAN", "starting_structure": "a calculated one from the Alexandria database"}, "values": {"unscreened_plasma_energy_of_free_electrons_eV": 3.42, "least_unscreened_plasma_energy_over_polarisations_eV": 2.41, "polarisation_of_plasmon_and_onset": "along c", "lowest_plasmon_eV": 15.27, "interband_onset_eV": null, "reflectance_percent": {"450 nm": 54, "550 nm": 52, "633 nm": 52, "650 nm": 53}, "permittivity_at_633_nm": {"ε1": 15, "ε2": 24}, "dip_in_reflectance": {"wavelength_nm": 580, "reflectance_percent": 51}, "interband_ε2": {"0.5 eV": 31, "0.75 eV": 30, "1 eV": 26, "1.25 eV": 25, "1.5 eV": 26, "2 eV": 23, "3 eV": 28, "5 eV": 13}, "colour_CIELAB": {"L*": 77, "a*": 0, "b*": -2, "C*": 2}, "sunlight_absorbed_by_an_opaque_piece_percent": 45, "daylight_through_a_10_nm_film_percent": 17, "width_of_hyperbolic_range_eV": 0.0, "absorption_of_a_small_sphere_in_water_um2_per_um3": {"400 to 700 nm": 7.3, "700 to 1350 nm": 3.1}, "mean_interband_ε2_from_800_to_2500_nm": 28}, "ground_state": {"method": "r²SCAN", "program": "dft", "energy_above_hull_meV_per_atom": 21, "magnetic_order": "none"}, "notes_on_the_results": {"notes": ["The free electrons' plasma energy is 3.42 eV (2.4 across c and 4.8 along c). The plasmon is given for light polarised along c, where the crystal conducts best. That polarisation's ε₁ first rises through zero at 0.98 eV, but with an ε₂ of 34 that is too damped to count as a plasmon. The lowest zero that is sharp, or has little loss, is the plasmon at 15.27 eV.", "Up to 8 eV, the mean ε₂ of the transitions between bands has local peaks of 33 at 0.6 eV and 29 at 3.1 eV. For light polarised along c, the ε₂ of the transitions between bands is already over 1 at 0.3 eV, the lowest energy that is looked at, so no onset is given. A clear window, in which it stays under 1 just above the plasmon, is looked for only where the plasmon lies under 5 eV.", "At 633 nm, depending on the polarisation, it reflects 53% across c and 51% along c, a contrast of 3 points by the unrounded values.", "The absorption of a small sphere of it in water has no strong, clear peak between 0.5 and 5 eV, but rises to 41 μm² per μm³ by 5 eV. The sphere's plasmon needs ε₁ near −3.5 and a small ε₂.", "From 0.34 eV to 0.97 eV, ε₁ is negative for one polarisation and positive for another, and that is the widest of several such stretches. But to count as hyperbolic it has to be larger in size than ε₂ in both, and no such range is 0.05 eV wide. Within that stretch it comes nearest at 0.43 eV, where ε is 17 + 24i across c and −52 + 78i along c."]}, "run_times": {"this_property": ["r²SCAN single point with independent-particle optics (4 atoms, 972 k-points, 486-point k-mesh for the optics, 66 bands, k·p interpolation between the k-points): 35 s on 4 vCPUs (AMD EPYC)."]}}